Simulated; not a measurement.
{"formula": "MnAs3", "space_group": "Pnma", "property": "band gap", "method": {"name": "HSE06, without phonons or spin–orbit coupling", "program": "dft", "known_error": "In our tests HSE06 closed several narrow gaps, of up to 0.3 eV, and an optical one of 0.75 eV. A zero can also be false where the real crystal has a lower symmetry."}, "notes": ["The run keeps the crystal's symmetry, so it could miss a gap that needs orbitals or charges to order.", "The remaining notes are on the crystal's structure and ground state.", "r²SCAN can give a metal moments that are too large, or that the real one lacks, and can choose the wrong order."], "caution": "The crystal's structure or ground state is in some doubt; see the notes after the results.", "values": {"band_gap_eV": 0.0}, "structure": {"cell": {"a": 16.505, "b": 3.879, "c": 5.148}, "sites": [["Mn", "4c", 0.1587, 0.25, 0.1639], ["As", "4c", 0.013, 0.25, 0.3484], ["As", "4c", 0.2988, 0.25, 0.9623], ["As", "4c", 0.3804, 0.25, 0.361]], "relaxed_in": "r²SCAN", "starting_structure": "a guess, made by putting other elements into a known structure and scaling its cell"}, "ground_state": {"method": "r²SCAN", "program": "dft", "energy_above_hull_meV_per_atom": 66, "band_gap_eV": 0.0, "magnetic_order": "ferromagnetic", "kind_of_order_is_decided_in_this_method": false}, "notes_on_the_results": {"notes": ["Neither spin has a gap at the Fermi level in HSE06.", "The remaining notes are on the crystal's structure and ground state.", "The magnetic order is undecided, since the lowest states are too close to rank with confidence."]}, "run_times": {"this_property": ["HSE06 single point with band energies (16 atoms, 72 k-points, bands at 10 k-points, spin-polarised): 3.3 min on 32 vCPUs (Intel Xeon).", "HSE06 single point (16 atoms, 72 k-points, spin-polarised): 3.4 min on 16 vCPUs (Intel Xeon).", "Together these used 2.7 vCPU-hours."]}}